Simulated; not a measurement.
{"formula": "Sr11In3Al4", "space_group": "Fm-3m", "property": "electric field gradients and quadrupole couplings", "method": {"name": "r²SCAN", "program": "dft", "known_error": "These runs use the DFT code's usual PAW data, as the ground state did."}, "notes": ["The gradients are for atoms at rest. Vzz is the tensor's principal value of largest size. A coupling is the size of eQVzz/h, for the isotope's tabulated quadrupole moment Q (Stone, IAEA, INDC(NDS)-0833, 2021). A site's number counts its element's sites in the structure's order.", "Spin–orbit coupling is left out, which can move the gradients at and beside In. In our tests it moved some heavy elements' by next to nothing, and Bi's in Bi₂Se₃ by over half."], "caution": "Some of these results are doubtful; see the notes after them.", "values": {"sites": {"Sr1": {"Vzz_1e21_V_per_m2": null}, "Sr2": {"Vzz_1e21_V_per_m2": null}, "Sr3": {"Vzz_1e21_V_per_m2": -1.28, "asymmetry": 0.05, "isotope": "87Sr", "quadrupole_coupling_size_MHz": 9.43, "highest_NQR_line_MHz": 1.57}, "Sr4": {"Vzz_1e21_V_per_m2": 7.79, "asymmetry": 0.04, "isotope": "87Sr", "quadrupole_coupling_size_MHz": 57.4, "highest_NQR_line_MHz": 9.57}, "In": {"Vzz_1e21_V_per_m2": 4.87, "asymmetry": 0.0, "isotope": "115In", "quadrupole_coupling_size_MHz": 90.9, "highest_NQR_line_MHz": 15.1}, "Al": {"Vzz_1e21_V_per_m2": -1.7, "asymmetry": 0.01, "Vzz_axis": "along ⟨111⟩", "isotope": "27Al", "quadrupole_coupling_size_MHz": 6.02, "highest_NQR_line_MHz": 1.81}}}, "structure": {"cell": {"a": 17.556}, "sites": [["Sr", "4a", 0, 0, 0], ["Sr", "4b", 0.5, 0.5, 0.5], ["Sr", "32f", 0.3689, 0.3689, 0.3689], ["Sr", "48h", 0, 0.1687, 0.1687], ["In", "24e", 0.2808, 0, 0], ["Al", "32f", 0.1952, 0.1952, 0.1952]], "relaxed_in": "r²SCAN", "starting_structure": "a calculated one from the Materials Project"}, "ground_state": {"method": "r²SCAN", "program": "dft", "energy_above_hull_meV_per_atom": 4, "magnetic_order": "antiferromagnetic"}, "notes_on_the_results": {"notes": ["In 10²¹ V/m², Vzz comes out as +0.08 (asymmetry 0.00) at Sr1 and +0.05 (asymmetry 0.00) at Sr2. That isn't given as a value, since it changes much with the k-points.", "Among the atoms of Al, Vzz lies along 4 different directions.", "At Sr3, Sr4 and In, a coarser mesh of k-points may change the gradient by up to a quarter, or by 0.04 × 10²¹ V/m² where it is small.", "The gradients are those of the magnetic state, whose order, uneven filling of the orbitals or slight distortion can give a site a gradient or an asymmetry that the structure's symmetry forbids. Where it makes a site's atoms differ, the largest is given. Vzz runs from +4.27 to +4.87 at In. An NQR line leaves out the hyperfine field of that order, which would split it.", "The remaining notes are on the crystal's structure and ground state.", "DFT often gives a metal weak moments that the real one lacks, so this one's may not be real."]}, "run_times": {"this_property": ["r²SCAN single point with electric field gradients (72 atoms, 36 k-points, spin-polarised): 2.6 min on 16 vCPUs (Intel Xeon).", "r²SCAN single point with electric field gradients on a coarser k-mesh as a check (72 atoms, 18 k-points, spin-polarised): 79 s on 16 vCPUs (Intel Xeon).", "Together these used 63 vCPU-minutes."]}}